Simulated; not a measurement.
{"formula": "K2ZnSnSe4", "space_group": "I-42m", "property": "spin–orbit splittings at the band edges", "method": {"name": "r²SCAN with spin–orbit coupling", "program": "dft", "known_error": "In our tests on 11 semiconductors with no atom heavier than tellurium, r²SCAN's split-off energies were typically 5% under the measured ones (in Carrier and Wei, arXiv:cond-mat/0403409), while its gaps are usually too narrow, and its spin splittings have had only one test against measurement (Sakano et al., arXiv:1205.3005)."}, "notes": ["The bands, and so the gap, were made self-consistent with spin–orbit coupling, with no atom moved.", "Coordinates of k are in the reciprocal axes of the conventional cell.", "The remaining notes are on the crystal's structure and ground state.", "The gap in r²SCAN+rVV10 is typically 20 to 30% too narrow, by our tests."], "structure": {"cell": {"a": 8.002, "c": 6.669}, "sites": [["K", "4c", 0, 0.5, 0], ["Zn", "2a", 0, 0, 0], ["Sn", "2b", 0, 0, 0.5], ["Se", "8i", 0.168, 0.168, 0.246]], "relaxed_in": "r²SCAN+rVV10", "starting_structure": "a calculated one, made by putting other elements into a structure from the Materials Project or the Crystallography Open Database and relaxing it with the learned potential PET-OMat"}, "values": {"r²SCAN_gap_without_the_coupling_eV": 2.17, "r²SCAN_gap_with_the_coupling_eV": 2.09, "valence_top_at": "Γ", "conduction_bottom_at": "near k = (0, 0, 0.56)", "valence_spin_splitting_meV": 0, "valence_spin_splitting_coefficient_α_eV_Å": "under 0.05", "conduction_spin_splitting_meV": 0}, "ground_state": {"method": "r²SCAN+rVV10", "program": "dft", "energy_above_hull_meV_per_atom": 0, "magnetic_order": "none"}, "notes_on_the_results": {"notes": ["Without the coupling, neither edge is a threefold level that lies clear of the other bands, so no split-off energy is given.", "Spins at the valence edge: the band's two branches lie within 1 meV of each other. Near Γ they have no splitting that is linear in k, or one with a coefficient under 0.05 eV Å. The fit gives about 0.021, which is too small to be resolved here.", "Spins at the conduction edge: the band's two branches lie within 1 meV of each other. The edge is a valley away from the k-points at which time reversal makes them meet, so it has no linear coefficient."]}, "run_times": {"this_property": ["r²SCAN single point, 2 runs (8 atoms): 8 s (45 k-points) and 17 s (192 k-points) on 4 vCPUs (Intel Xeon).", "r²SCAN single point with band energies, 2 runs (8 atoms, 45 k-points): 15 s (bands at 25 k-points) and 17 s (bands at 36 k-points) on 4 vCPUs (Intel Xeon).", "r²SCAN+SOC single point with band energies (8 atoms, 45 k-points, with a search for the band edges over many further k-points): 31 s on 16 vCPUs (Intel Xeon).", "Together these used 12 vCPU-minutes."]}}